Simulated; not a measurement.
{"formula": "Nd3FeGaSe7", "space_group": "P6_3", "property": "band gap", "method": {"name": "HSE06, without phonons or spin–orbit coupling", "program": "our DFT code", "known_error": "In our tests on 44 magnetic insulators of 3d metals, HSE06 missed the measured gap, mostly an edge of absorption, by 0.7 eV on average, and was usually too wide."}, "notes": ["HSE06's band edges were sought on its k-mesh, at points where the ground state's bands lie at or near their edges, and where its own levels pointed to a narrower gap. So a place that symmetry doesn't fix is usually taken from those bands, and is only rough.", "Real 4f levels can lie within the gap, and absorb light below it.", "HSE06 can open a false gap in a magnetic chalcogenide, pnictide or intermetallic compound of V, Cr, Fe, Co or Ni that is really a metal, or make a real gap far too wide: in one of our tests three times the measured one.", "Coordinates of k are in the reciprocal axes of the conventional cell.", "The remaining notes are on the crystal's structure and ground state.", "Nd is calculated as trivalent, with its 4f electrons held in the core, so their moment and levels are left out. Its PAW file is pslibrary's, regenerated with an added f projector that was set by agreement with VASP.", "r²SCAN can choose the wrong magnetic order, or give one to a crystal that really has none."], "caution": "The crystal's structure or ground state is in some doubt; see the notes after the results.", "values": {"band_gap_eV": 2.35, "gap_type": "indirect", "valence_top_at": "M", "conduction_bottom_at": "near k = (0.31, 0.29, 0.47)", "least_direct_gap_eV": 2.49, "least_direct_gap_at": "A"}, "structure": {"cell": {"a": 10.313, "c": 6.507}, "sites": [["Nd", "6c", 0.158, 0.3762, 0], ["Fe", "2a", 0, 0, 0.319], ["Ga", "2b", "1/3", "2/3", 0.4186], ["Se", "2b", "1/3", "2/3", 0.7847], ["Se", "6c", 0.088, 0.5654, 0.2718], ["Se", "6c", 0.1019, 0.2365, 0.5787]], "relaxed_in": "r²SCAN", "starting_structure": "a measured one from the Crystallography Open Database"}, "ground_state": {"method": "r²SCAN", "program": "our DFT code", "energy_above_hull_meV_per_atom": 4, "band_gap_eV": 0.75, "magnetic_order_without_4f_moments": "antiferromagnetic", "kind_of_order_is_decided_in_this_method": false}, "notes_on_the_results": {"notes": ["The remaining notes are on the crystal's structure and ground state.", "The magnetic order is undecided, since the states that were compared may fill their orbitals differently.", "A distortion to a lower symmetry strains the crystal by up to 0.5% and shifts atoms by up to 0.04 Å, which is averaged out in the structure that is given."]}, "run_times": {"this_property": ["Our DFT code, HSE06 single point with band energies (24 atoms, 12 k-points, bands at 5 k-points, spin-polarised): 15 min on 32 vCPUs (AMD EPYC)."]}}